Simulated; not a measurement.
{"property": "how strain changes a point defect's energies", "host": "rock-salt ZrN", "formula": "ZrN", "defect": "Be on a site of Zr", "symbol": "Be_Zr", "method": "Plane-wave PAW DFT, in a supercell of 128 sites with 6×6×6 k-points, Methfessel–Paxton smearing of 0.2 eV and the defect's own symmetry, at 0 K and without vibrations, dispersion or spin–orbit coupling. It started on that site and was rattled and relaxed, and no other site was searched. PBEsol relaxed the atoms to 0.005 eV/Å without strain, and to 0.01 at each strain of the series. r²SCAN and RPBE each moved the atoms again, without strain. Each method has its own lattice and elastic constants, and its cutoff's middle is 510 eV in PBEsol, 570 eV in r²SCAN and 510 eV in RPBE. Each relaxed cell was searched for lower electronic states of that symmetry. A strained one starts from the unstrained structure and magnetic order, so another form may come lower under strain. Dipoles come from the stress less the perfect supercell's, averaged over the defect's own symmetry.", "known_error": "On about 4×4×4 k-points the main method (PBEsol, or RPBE in Fe, Co and Ni) missed 63 measured volumes of solutes and vacancies in elemental metals by just over 25% of their mean size on average, with every clear sign right, which narrowly fails a mark that was set beforehand. It was worst in iron and for both vacancies that were checked, whose contractions came out about twice the measured ones. No compound was checked. The series' departures from straight lines depend on the k-mesh, and are unsure.", "definitions": "Strain and stress are positive in tension. The conventional cell's a lies along x and its b in the plane of x and y, and tensors are listed as xx, yy, zz, yz, xz and xy. The elastic dipole is minus the formation energy's slope in the strain, with the atoms' chemical potentials fixed. The relaxation volume is that energy's slope in the pressure, where 1 Å³ is 6.24 meV/GPa. It's the crystal's change of volume at a fixed number of sites. An atom's listed neighbours are only its nearest, and may leave out bonds that are over about a tenth longer. Under biaxial strain the crystal is a film on the named plane with a free face, and under uniaxial stress a bar along the named direction with free sides, both by linear elasticity.", "notes": [], "host_crystal": {"space_group": "Fm-3m", "a_b_c_Å": {"PBEsol": [4.552, 4.552, 4.552], "r²SCAN": [4.586, 4.586, 4.586], "RPBE": [4.619, 4.619, 4.619]}, "volume_per_atom_Å3": {"PBEsol": 11.79, "r²SCAN": 12.06, "RPBE": 12.32}, "bulk_modulus_GPa": {"PBEsol": 269, "r²SCAN": 262, "RPBE": 237}, "elastic_constants_in_PBEsol_GPa": {"C11": 582, "C12": 112, "C44": 124}}, "structure_in_PBEsol": {"point_group_within_0.04_Å": "3m", "in_words": "One Be has 3 N at 1.77 Å, and lies 0.75 Å from a site of Zr, which in the perfect crystal has 6 neighbours at a mean 2.28 Å.", "nearest_atoms_Å": ["Be 0.00 0.00 0.00", "N -0.40 1.68 0.40", "N 1.68 -0.40 0.40", "N -0.40 -0.40 -1.68"]}, "Bader_charges_and_volumes_in_PBEsol": "Be +1.68 e and 2.2 Å³; the perfect host's N -1.87 e and 12.0 Å³; the perfect host's Zr +1.87 e and 11.6 Å³", "elastic_dipole_eV": {"PBEsol": [-6.6, -6.6, -6.6, -1.9, -1.9, 1.9], "r²SCAN": [-6.3, -6.3, -6.3, -2.2, -2.2, 2.2], "RPBE": [-5.6, -5.6, -5.6, -2.1, -2.1, 2.1]}, "relaxation_volume_Å3": {"PBEsol": -3.9, "r²SCAN": -3.8, "RPBE": -3.8}, "slopes_of_the_formation_energy": {"meV_per_%_of_biaxial_strain": {"(0 0 1)": {"PBEsol": 106, "r²SCAN": 99, "RPBE": 88}}, "meV_per_%_of_strain_under_uniaxial_stress": {"[1 0 0]": {"PBEsol": 45, "r²SCAN": 41, "RPBE": 36}}}, "agreement_of_the_methods": "Each of the defect's volumes and slopes has 3 methods. Of the 3 that aren't close to zero, they agree on every sign, and their range is a median 17% of the largest size.", "series_in_PBEsol": {"hydrostatic_pressure": {"volume_change_%": [-1.5, 0.0, 1.5], "pressure_GPa": [4.17, 0.0, -3.89], "defect": {"change_in_formation_energy_meV": [-106, 0, 92], "mean_distance_from_Be_to_its_3_nearest_N_Å": [1.773, 1.774, 1.777]}}, "biaxial_strain_on_(0 0 1)": {"strain_%": [-2.0, -1.0, 0.0, 1.0, 2.0], "stress_GPa": [-14.84, -6.95, 0.0, 6.1, 11.43], "volume_change_per_unit_strain": 1.61, "defect": {"change_in_formation_energy_meV": [-297, -127, 0, 86, 138], "mean_distance_from_Be_to_its_3_nearest_N_Å": [1.774, 1.773, 1.774, 1.777, 1.781]}}, "uniaxial_stress_along_[1 0 0]": {"strain_%": [-1.0, 0.0, 1.0], "stress_GPa": [-5.77, 0.0, 5.15], "volume_change_per_unit_strain": 0.68, "defect": {"change_in_formation_energy_meV": [-55, 0, 35], "mean_distance_from_Be_to_its_3_nearest_N_Å": [1.774, 1.774, 1.776]}}}, "run_times": ["PBEsol relaxation, in the DFT code (128 atoms): 55 s on 32 vCPUs (AMD EPYC).", "PBEsol relaxation and search for lower states of the perfect supercell, in the DFT code (128 atoms): 114 s on 32 vCPUs (Intel Xeon).", "PBEsol relaxation and search for lower states, in the DFT code (128 atoms): 598 s on 32 vCPUs (AMD EPYC).", "PBEsol relaxations and searches for lower states under strain of the perfect supercell, in the DFT code, 3 runs (128 atoms): 236 to 870 s each on 32 vCPUs (AMD EPYC, Intel Xeon).", "PBEsol relaxations and searches for lower states under strain, in the DFT code, 3 runs (128 atoms): 1,353 to 6,141 s each on 32 vCPUs (AMD EPYC).", "PBEsol relaxations and searches for lower states under strain, in the DFT code, in which at least one calculation stopped for want of memory, 2 runs (128 atoms): 864 to 1,672 s each on 32 vCPUs (Intel Xeon).", "r²SCAN relaxation and search for lower states of the perfect supercell, in the DFT code (128 atoms): 167 s on 32 vCPUs (Intel Xeon).", "r²SCAN relaxation and search for lower states, in the DFT code, in which at least one calculation stopped for want of memory (128 atoms): 1,129 s on 32 vCPUs (AMD EPYC 9755).", "r²SCAN relaxation and search for lower states, in the DFT code (128 atoms): 667 s on 32 vCPUs (AMD EPYC).", "RPBE relaxation and search for lower states of the perfect supercell, in the DFT code (128 atoms): 165 s on 32 vCPUs (Intel Xeon).", "RPBE relaxation and search for lower states, in the DFT code (128 atoms): 789 s on 32 vCPUs (AMD EPYC 9755)."]}